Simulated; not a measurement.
{"formula": "Ra2YWO6", "space_group": "R-3m", "property": "relaxed structure and formation energy", "method": {"name": "r²SCAN+U (U = 3 eV on W)", "program": "dft", "known_error": "On oxides and halides with a U in our tests, it missed measured formation enthalpies by 0.03 eV per atom and volumes by 1% on average."}, "notes": ["A learned potential took the relaxation's first steps, and DFT finished it. No distortion of lower symmetry was looked for, except any that an order of spins or orbitals brings, so the crystal may be unstable against one.", "The values with spin–orbit coupling rest on a further run, with no atom moved and the spins started along c. All the others leave it out.", "The hull is built from a list of measured and predicted phases of these elements, in the same method. Most of those were relaxed by a learned potential and then loosely by DFT, which in a few left the potential's cell as it was.", "The energies of the metals with a U, and of O₂, F₂ and Cl₂, each have a shift that is fitted to measured formation enthalpies.", "The formation energy is relative to bcc Ra, hcp Y (ferromagnetic in r²SCAN, unlike the real metal; the moments lower that metal by about 40 meV per Y atom), W's fitted energy and O₂'s fitted energy.", "Nearly all the compounds of Ra from which the hull is built are copies of like elements' compounds, so a missing competing phase is likelier than usual.", "Radium has no stable isotope, so this crystal is radioactive.", "Its gap is called direct or indirect in the zone of the magnetic cell, which is twice as large as the crystal's primitive cell and folds its bands.", "The formation energy isn't corrected for spin–orbit coupling.", "The gap in r²SCAN+U may be too narrow, but a U on Mo or W can also open a gap in a crystal that is really a metal.", "The magnetic orders were compared without spin–orbit coupling, which is strong on W, and can change which is lowest.", "r²SCAN+U can choose the wrong magnetic order, or give one to a crystal that really has none.", "A U can give moments to a compound with one d electron that really has none, as it does the metal SrVO₃, and VO₂, whose ions really pair.", "With a U, an order of the d orbitals can distort a crystal far more than it really does."], "caution": "Some of these results are doubtful; see the notes after them.", "structure": {"cell": {"a": 6.048, "c": 14.553}, "sites": [["Ra", "6c", 0, 0, 0.2514], ["Y", "3a", 0, 0, 0], ["W", "3b", 0, 0, 0.5], ["O", "18h", 0.1574, 0.8426, 0.5768]], "relaxed_in": "r²SCAN+U (U = 3 eV on W)", "before_relaxation": {"source": "a guess, made by putting other elements into another crystal's structure, with its cell estimated from like compounds, by learned potentials and a fit to DFT's volumes", "space_group": "Fm-3m", "cell": {"a": 8.521}, "sites": [["Ra", "8c", 0.25, 0.25, 0.25], ["Y", "4a", 0, 0, 0], ["W", "4b", 0.5, 0.5, 0.5], ["O", "24e", 0.2656, 0, 0]]}}, "values": {"formation_energy_eV_per_atom": -3.091, "energy_above_hull_meV_per_atom": 0, "band_gap_eV": 1.1, "gap_is_direct": false, "least_direct_gap_eV": 1.42, "density_g_per_cm3": 8.87, "volume_Å3_per_atom": 15.37, "magnetic_order": "antiferromagnetic", "kind_of_order_is_decided_in_this_method": true, "net_moment_μB_per_formula_unit": 0.0, "band_gap_with_spin_orbit_eV": 1.03, "dimensions_of_bonding": 3, "is_polar": false, "nearest_neighbours_Å": {"W–O": 1.99, "Y–O": 2.26, "Ra–O": 2.99}, "neighbours": {"Ra": "12 O (3 at 2.99, 3 at 3.00 and 6 at 3.03 Å) [RaO₁₂ cuboctahedron]", "Y": "6 O at 2.26 Å [YO₆ octahedron]", "W": "6 O at 1.99 Å [WO₆ octahedron]", "O": "1 W at 1.99 Å, 1 Y at 2.26 Å and 4 Ra (1 at 2.99, 1 at 3.00 and 2 at 3.03 Å)"}, "shortest_distances_of_other_pairs_Å": {"Ra–W": 3.62, "Ra–Y": 3.66}, "lowest_mixture_of_other_formulas": [{"formula": "Ra3Y2WO9", "space_group": "Immm", "share_of_atoms": 0.75, "formation_energy_eV_per_atom": -3.228, "structure_is_by_analogy": true}, {"formula": "Ra3W2O9", "space_group": "R-3c", "share_of_atoms": 0.233, "formation_energy_eV_per_atom": -2.823, "structure_is_by_analogy": true}, {"formula": "W", "share_of_atoms": 0.017}], "energy_above_that_mixture_meV_per_atom": -11}, "notes_on_the_results": {"notes": ["The crystal's relaxation began in space group Fm-3m with 10 atoms in the primitive cell, and didn't keep that symmetry.", "Through its 12 O, Ra shares faces with 6 Ra, 4 Y and 4 W, and corners with 12 Ra. Through its 6 O, Y shares faces with 8 Ra, and corners with 6 W. Through its 6 O, W shares faces with 8 Ra, and corners with 6 Y.", "No other structure of this formula was found to lie lower.", "The lowest calculated mixture of competing phases rests on the fitted energy of W, with which that metal's compounds are usually off by 0.1 eV for each of its atoms, and seldom by over 0.3. Alloys and other metal-rich compounds of W are left out in r²SCAN+U, and one of them might lower the mixture.", "Occupations of the d shells' natural orbitals, out of 1 for each spin, with U = 3 eV on W: W, majority 0.95, 0.37 × 2, 0.30 × 2 and minority 0.36 × 2, 0.27 × 2, 0.22.", "The electrons with a U may settle in several states, and this is the lowest that a search found in this cell. The orbitals with a U have less symmetry than the starting structure, and the atoms were free to follow."]}, "run_times": {"relaxation_and_ground_state": ["The learned potential PET-MAD, first guess at the structure, which DFT may not use (10 atoms): 14 s on 4 vCPUs (AMD EPYC).", "r²SCAN+U single point, 16 runs: from 15 s to 84 s (both of those: 10 atoms, 4×4×4 k-mesh, spin-polarised) on 4 vCPUs (Intel Xeon), summing to 11 min.", "r²SCAN+U single point, 2 runs (20 atoms, 64 k-points, spin-polarised, light settings): 16 to 38 s each on 16 vCPUs (Intel Xeon).", "r²SCAN+U search for the lowest filling of the orbitals, 3 runs (spin-polarised, light settings): from 59 s (20 atoms, 15 k-points) to 5.6 min (10 atoms, 16 k-points) on 4 vCPUs (Intel Xeon), summing to 7.9 min.", "r²SCAN+U relaxation (10 atoms, 5×5×5 k-mesh, spin-polarised, 6 steps): 3.2 min on 4 vCPUs (Intel Xeon).", "r²SCAN+U relaxation, 5 runs (spin-polarised): from 20 s (10 atoms, 7×7×7 k-mesh, 2 steps) to 3.6 min (10 atoms, 5×5×5 k-mesh, 12 steps) on 16 vCPUs, summing to 7.6 min.", "r²SCAN+U single point with band energies, 4 runs (20 atoms, spin-polarised): from 20 s (24 k-points, bands at 14 k-points) to 94 s (200 k-points, bands at 15 k-points) on 16 vCPUs (Intel Xeon), summing to 4.7 min.", "r²SCAN+U+SOC single point with band energies (20 atoms, 24 k-points, bands at 14 k-points): 4.2 min on 16 vCPUs (Intel Xeon).", "Together these used 6.1 vCPU-hours."]}}